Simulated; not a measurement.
{"molecule": "SiEt3Cl", "what": "How chlorotriethylsilane ionises, takes up an electron and breaks into ions, in the gas", "formula": "C6H15ClSi", "ligands": {"Et": "ethyl"}, "about": "Each species is calculated as one molecule in vacuum, in its lowest form found. Molecules are chosen to fill series, and some have never been made.", "series": ["The ions of MEt3Cl, in the gas", "The ions of SiClX3, in the gas", "The ions of SiEt3X, in the gas", "The ions of SiEtₙCl, in the gas", "The ions of SiEt₄₋ₙClₙ, in the gas", "Ions by the loss of Et from MEt3Cl, in the gas", "Ions by the loss of X from SiClX3, in the gas", "Ions by the loss of Et from SiEt3X, in the gas", "Ions by the loss of Et from SiEtₙCl, in the gas", "Ions by the loss of Et from SiEt₄₋ₙClₙ, in the gas", "Ions by the loss of Cl from MEt3Cl, in the gas", "Ions by the loss of Cl from SiClX3, in the gas", "Ions by the loss of X from SiEt3X, in the gas", "Ions by the loss of Cl from SiEtₙCl, in the gas", "Ions by the loss of Cl from SiEt₄₋ₙClₙ, in the gas"], "method": {"program": "PySCF 2.15.1, with density fitting. Our own code converges most of its orbitals, by direct minimisation, moves the atoms, and does some of its sums in a faster order.", "structures": "Relaxed in ωB97X-D3(BJ) and def2-TZVP (def2-SVP on C and H past 12 atoms), with core potentials beyond Kr, and with diffuse s and p functions for an anion. Differences of its forces gave the harmonic vibrations. Hirshfeld's charges and spins rest on spherical, spin-restricted Hartree–Fock atoms in their ground configurations, with fractional fillings.", "search": "A neutral's shapes, conformers and spins were searched with the learned potential OrbMol-v2, and then with DFT. Each ion was relaxed in its likely spins, first in def2-SVP, from the neutral's structure, from forms that the potential proposed and, with up to 8 atoms, from stretched and bent ones. It's the lowest form that any start reached, even if its bonds changed. Other isomers weren't searched for, and may lie lower.", "energies": "Differences of single points on those structures, with all electrons and scalar relativity (X2C), in x2c-TZVPPall with diffuse s, p and d functions (on H, x2c-TZVPall with a diffuse s). Each electronic state is the lowest found in ωB97X-D3(BJ), and the other methods start from it. Open shells are unrestricted, and so is a singlet where that was found to lower it. The main method is ωB97M-V, whose VV10 term is added after convergence, and B2GP-PLYP is a double hybrid. Each species has the spin that is lowest in ωB97M-V, unless all three other functionals put another lower. PBE0, and r²SCAN more so, tend to spread a hole or an extra electron too widely, which makes such ions too stable. An anion counts only if it holds its electron, in ωB97M-V and at its own structure, since the energy of one that doesn't depends on the basis.", "CCSD(T)": "On BHandHLYP's determinant of the same state, in x2c-QZVPPall with diffuse s to f functions (on H, x2c-TZVPPall with diffuse s and p). The empty orbitals are cut to the natural ones with fillings over about 10⁻⁴, and MP2 adds the rest. The valence is correlated, with the outer core of groups 1 to 12 and the filled d shell of groups 13 and 14. It isn't extrapolated to a complete basis.", "shared_terms": "Every method's value includes the same spin–orbit shift, from two-component X2C with Boettger's screening, in a split-valence basis, with 30% exact and 70% non-collinear Slater exchange, whose spin part is scaled where a transition metal's spin would otherwise change. In tests that scaling itself lowered a state by up to 0.14 eV (2% of an ionisation energy), and which states had it isn't recorded. The shift can also miss much of a degenerate level's lowering, which matters most in small radicals of heavy metals. Adiabatic values and thresholds are for 0 K, with the same unscaled zero-point energies. Vertical ones have none. An affinity is positive where the anion lies below the neutral.", "neutrals_whose_search_was_refined_in_PBE0-D3(BJ)_in_dft": ["C2H5", "SiEt3"]}, "checks_against_measurements": ["On 58 measured vertical ionisation energies of main-group molecules (all closed-shell, and mostly halides, hydrides and organics), ωB97M-V is off by a mean of 0.14 eV (1.3%), which passes the limit of 3% that was set beforehand, as do its trends. It had no case like this one, so this counts as unchecked.", "On 34 measured adiabatic ionisation energies of main-group molecules (mostly small hydrides, halides and alkyls, and none of Ga, In, Sn or Zn), ωB97M-V is off by a mean of 0.16 eV (1.6%), which passes the limit of 3% that was set beforehand, as do its trends. It had no case like this one, so this counts as unchecked.", "On 16 measured thresholds of dissociative ionisation (of halomethanes, three hydrides and three carbonyls), ωB97M-V is off by a mean of 0.25 eV (2.1%), which passes the limit of 3% that was set beforehand, as do its trends. It had no case like this one, so this counts as unchecked.", "Vertical affinities and the other thresholds have no check of their own."], "check_of_the_search": "120 of these molecules, of up to 25 atoms, were drawn at random and calculated again from other starts, with twice the search. Of 63 main-group ones, 59 kept their ionisation energies and adiabatic affinity within 0.05 eV (about 0.5% of an ionisation energy), and in 1 a value changed by over 0.2 eV or only one search found the ion. Of 57 with a transition metal, 54 kept their ionisation energies and adiabatic affinity within 0.05 eV (about 0.5% of an ionisation energy), and in none a value changed by over 0.2 eV or only one search found the ion.", "check_in_a_second_code": "Psi4 1.11 repeated ωB97M-V's single points for 56 small molecules drawn at random, from its own first guess and with no search for the electronic state. Of 99 adiabatic ionisation energies and affinities, 88 agree within 0.02 eV (about 0.2% of an ionisation energy, or 1% of an affinity), and 9 differ by over 0.1 eV. In 8 of those Psi4's total energies are the higher, as they would be if it stopped in a higher state. The median difference is 0.3 meV. ", "ionisation": {"vertical_ionisation_energy": {"eV": {"ωB97M-V": 9.92, "PBE0-D3(BJ)": 9.55, "r²SCAN-D4": 9.29, "B2GP-PLYP-D3(BJ)": 9.89, "CCSD(T)": 10.08}, "agreement": "They agree on its sign, and span 0.79 eV (8% of ωB97M-V's).", "of_which_eV": {"spin–orbit": -0.01}}, "adiabatic_ionisation_energy": {"eV": {"ωB97M-V": 9.07, "PBE0-D3(BJ)": 8.87, "r²SCAN-D4": 8.74, "B2GP-PLYP-D3(BJ)": 9.06, "CCSD(T)": 9.19}, "agreement": "They agree on its sign, and span 0.45 eV (5% of ωB97M-V's).", "of_which_eV": {"zero-point": -0.08, "spin–orbit": 0.0}}, "the_ion's_relaxation_from_the_neutral's_structure_in_ωB97M-V_eV": -0.78, "the_orbital_that_is_emptied_in_ωB97M-V": {"percent_on": {"C 2p": 54, "Cl 3p": 19, "H 1s": 13, "Si 3p": 9}, "rms_radius_Å": 2.2, "without_that_electron_it_is_a": "doublet"}}, "attachment": {"notes": ["At the neutral's structure, SiEt3Cl⁻ isn't bound in these calculations, so no vertical affinity is given.", "No form of SiEt3Cl⁻ was found that holds its electron and lies less than 1 eV above SiEt3Cl, in ωB97X-D3(BJ) and without zero-point energy."]}, "breaking": {"a_threshold_is": "The least energy that an electron has to bring, for two parts at rest in their lowest forms. An ion can appear later than that, since no barrier or rate of breaking is calculated, and attachment happens only at the molecule's resonances, which aren't calculated either. A negative threshold means that the step gives out energy. To break a bond into neutrals or an ion pair, an electron usually has to excite the molecule first, which can take several eV more than the energy given. Only the breaks that are listed were calculated, and another, such as one within a ligand or the loss of H2 or HX, may need less.", "breaks": [{"parts": [{"species": "SiEt2Cl", "name": "chlorodiethylsilicon", "spins": {"SiEt2Cl": "doublet", "SiEt2Cl⁺": "singlet", "SiEt2Cl⁻": "singlet"}, "in_ωB97M-V_eV": {"adiabatic ionisation energy": 6.39, "adiabatic electron affinity": 1.69}}, {"species": "C2H5", "name": "ethyl radical", "spins": {"C2H5": "doublet", "C2H5⁺": "singlet", "C2H5⁻": "singlet"}, "in_ωB97M-V_eV": {"adiabatic ionisation energy": 7.99, "adiabatic electron affinity": -0.24}}], "thresholds": [{"bond dissociation energy at 0 K": "SiEt3Cl → SiEt2Cl + C2H5", "eV": {"ωB97M-V": 3.86, "PBE0-D3(BJ)": 3.61, "r²SCAN-D4": 3.43, "B2GP-PLYP-D3(BJ)": 3.71, "CCSD(T)": 3.82}, "agreement": "They agree on its sign, and span 0.43 eV (11% of ωB97M-V's).", "of_which_eV": {"zero-point": -0.2, "spin–orbit": 0.0}}, {"dissociative ionisation": "e⁻ + SiEt3Cl → SiEt2Cl⁺ + C2H5 + 2 e⁻", "eV": {"ωB97M-V": 10.26, "PBE0-D3(BJ)": 10.17, "r²SCAN-D4": 10.04, "B2GP-PLYP-D3(BJ)": 10.21, "CCSD(T)": 10.38}, "agreement": "They agree on its sign, and span 0.34 eV (3% of ωB97M-V's).", "of_which_eV": {"zero-point": -0.2, "spin–orbit": 0.0}, "dissociation_energy_of_SiEt3Cl⁺_into_these_in_ωB97M-V_eV": 1.19}, {"dissociative ionisation": "e⁻ + SiEt3Cl → SiEt2Cl + C2H5⁺ + 2 e⁻", "eV": {"ωB97M-V": 11.86, "PBE0-D3(BJ)": 11.77, "r²SCAN-D4": 11.72, "B2GP-PLYP-D3(BJ)": 11.8, "CCSD(T)": 11.91}, "agreement": "They agree on its sign, and span 0.19 eV (2% of ωB97M-V's).", "of_which_eV": {"zero-point": -0.16, "spin–orbit": 0.0}, "dissociation_energy_of_SiEt3Cl⁺_into_these_in_ωB97M-V_eV": 2.79}, {"dissociative attachment": "e⁻ + SiEt3Cl → SiEt2Cl⁻ + C2H5", "eV": {"ωB97M-V": 2.18, "PBE0-D3(BJ)": 2.16, "r²SCAN-D4": 2.01, "B2GP-PLYP-D3(BJ)": 2.19, "CCSD(T)": 2.17}, "agreement": "They agree on its sign, and span 0.18 eV (8% of ωB97M-V's).", "of_which_eV": {"zero-point": -0.26, "spin–orbit": 0.0}}, {"dissociative attachment": "e⁻ + SiEt3Cl → SiEt2Cl + C2H5⁻", "eV": {"ωB97M-V": 4.11, "PBE0-D3(BJ)": 4.0, "r²SCAN-D4": 3.87, "B2GP-PLYP-D3(BJ)": 4.05, "CCSD(T)": 4.04}, "agreement": "They agree on its sign, and span 0.24 eV (6% of ωB97M-V's).", "of_which_eV": {"zero-point": -0.24, "spin–orbit": 0.0}}, {"ion pair": "e⁻ + SiEt3Cl → SiEt2Cl⁻ + C2H5⁺ + e⁻", "eV": {"ωB97M-V": 10.17, "PBE0-D3(BJ)": 10.32, "r²SCAN-D4": 10.3, "B2GP-PLYP-D3(BJ)": 10.28, "CCSD(T)": 10.26}, "agreement": "They agree on its sign, and span 0.15 eV (1% of ωB97M-V's).", "of_which_eV": {"zero-point": -0.22, "spin–orbit": 0.0}}]}, {"parts": [{"species": "SiEt3", "name": "triethylsilicon", "spins": {"SiEt3": "doublet", "SiEt3⁺": "singlet", "SiEt3⁻": "singlet"}, "in_ωB97M-V_eV": {"adiabatic ionisation energy": 5.84, "adiabatic electron affinity": 1.06}}, {"species": "Cl", "name": "chlorine atom", "spins": {"Cl": "doublet", "Cl⁺": "triplet", "Cl⁻": "singlet"}, "in_ωB97M-V_eV": {"adiabatic ionisation energy": 12.99, "adiabatic electron affinity": 3.59}}], "thresholds": [{"bond dissociation energy at 0 K": "SiEt3Cl → SiEt3 + Cl", "eV": {"ωB97M-V": 5.19, "PBE0-D3(BJ)": 4.98, "r²SCAN-D4": 4.97, "B2GP-PLYP-D3(BJ)": 5.03, "CCSD(T)": 5.06}, "agreement": "They agree on its sign, and span 0.22 eV (4% of ωB97M-V's).", "of_which_eV": {"zero-point": -0.07, "spin–orbit": -0.04}}, {"dissociative ionisation": "e⁻ + SiEt3Cl → SiEt3⁺ + Cl + 2 e⁻", "eV": {"ωB97M-V": 11.03, "PBE0-D3(BJ)": 10.98, "r²SCAN-D4": 11.04, "B2GP-PLYP-D3(BJ)": 10.98, "CCSD(T)": 11.11}, "agreement": "They agree on its sign, and span 0.13 eV (1% of ωB97M-V's).", "of_which_eV": {"zero-point": -0.09, "spin–orbit": -0.04}, "dissociation_energy_of_SiEt3Cl⁺_into_these_in_ωB97M-V_eV": 1.96}, {"dissociative ionisation": "e⁻ + SiEt3Cl → SiEt3 + Cl⁺ + 2 e⁻", "eV": {"ωB97M-V": 18.17, "PBE0-D3(BJ)": 17.95, "r²SCAN-D4": 18.0, "B2GP-PLYP-D3(BJ)": 17.91, "CCSD(T)": 17.96}, "agreement": "They agree on its sign, and span 0.26 eV (1% of ωB97M-V's).", "of_which_eV": {"zero-point": -0.07, "spin–orbit": -0.01}, "dissociation_energy_of_SiEt3Cl⁺_into_these_in_ωB97M-V_eV": 9.1}, {"dissociative attachment": "e⁻ + SiEt3Cl → SiEt3⁻ + Cl", "eV": {"ωB97M-V": 4.13, "PBE0-D3(BJ)": 4.12, "r²SCAN-D4": 4.13, "B2GP-PLYP-D3(BJ)": 4.12, "CCSD(T)": 4.01}, "agreement": "They agree on its sign, and span 0.12 eV (3% of ωB97M-V's).", "of_which_eV": {"zero-point": -0.16, "spin–orbit": -0.04}}, {"dissociative attachment": "e⁻ + SiEt3Cl → SiEt3 + Cl⁻", "eV": {"ωB97M-V": 1.6, "PBE0-D3(BJ)": 1.46, "r²SCAN-D4": 1.4, "B2GP-PLYP-D3(BJ)": 1.52, "CCSD(T)": 1.54}, "agreement": "They agree on its sign, and span 0.20 eV (13% of ωB97M-V's).", "of_which_eV": {"zero-point": -0.07, "spin–orbit": 0.0}}, {"ion pair": "e⁻ + SiEt3Cl → SiEt3⁺ + Cl⁻ + e⁻", "eV": {"ωB97M-V": 7.45, "PBE0-D3(BJ)": 7.46, "r²SCAN-D4": 7.47, "B2GP-PLYP-D3(BJ)": 7.47, "CCSD(T)": 7.59}, "agreement": "They agree on its sign, and span 0.14 eV (2% of ωB97M-V's).", "of_which_eV": {"zero-point": -0.09, "spin–orbit": 0.0}}]}], "notes": ["In ωB97M-V the lowest dissociative ionisation here is e⁻ + SiEt3Cl → SiEt2Cl⁺ + C2H5 + 2 e⁻, at 10.26 eV. It's the lowest in the other methods too.", "In ωB97M-V the lowest dissociative attachment here is e⁻ + SiEt3Cl → SiEt3 + Cl⁻, at 1.60 eV. It's the lowest in the other methods too."]}, "structures": [{"species": "SiEt3Cl", "spin": "singlet", "starts_relaxed": {"by the learned potential": 32, "by DFT": 3}, "in_ωB97X-D3(BJ)": {"parts": [{"part": "Si", "count": 1, "Hirshfeld_charge_e": 0.37}, {"part": "Et", "count": 3, "distances_Å": {"Si–C": 1.866}, "Hirshfeld_charge_e": -0.07}, {"part": "Cl", "count": 1, "distances_Å": {"Si–Cl": 2.081}, "Hirshfeld_charge_e": -0.17}], "angles_degrees": {"C–Si–C": [111, 112], "C–Si–Cl": [107, 108]}, "zero_point_energy_eV": 5.465, "atoms_Å": "Si 0.000 0.000 0.000; C -2.794 -0.109 0.457; C -1.743 -0.084 -0.662; H -3.819 -0.158 0.056; H -2.658 -0.980 1.119; H -2.732 0.793 1.088; H -1.904 0.778 -1.330; H -1.831 -0.980 -1.300; C 0.173 -2.836 0.302; C 0.430 -1.505 1.017; H 0.733 -2.892 -0.645; H -0.895 -2.961 0.058; H 0.472 -3.698 0.919; H -0.148 -1.451 1.957; H 1.491 -1.421 1.309; C -0.066 2.849 0.206; C 0.301 1.569 0.965; H 0.488 2.920 -0.743; H -1.141 2.876 -0.039; H 0.160 3.753 0.793; H 1.365 1.584 1.258; H -0.271 1.499 1.908; Cl 1.269 0.026 -1.649"}}, {"species": "SiEt3Cl⁺", "spin": "doublet", "⟨S²⟩_in_ωB97M-V": 0.75, "starts_relaxed": {"by the learned potential": 32, "by DFT": 3}, "in_ωB97X-D3(BJ)": {"parts": [{"part": "Si", "count": 1, "Hirshfeld_charge_e": 0.47, "Hirshfeld_spin": 0.16}, {"part": "Et", "count": 1, "distances_Å": {"Si–C": 2.164}, "Hirshfeld_charge_e": 0.38, "Hirshfeld_spin": 0.66}, {"part": "Et", "count": 2, "distances_Å": {"Si–C": 1.843}, "Hirshfeld_charge_e": 0.08, "Hirshfeld_spin": 0.06}, {"part": "Cl", "count": 1, "distances_Å": {"Si–Cl": 2.009}, "Hirshfeld_charge_e": -0.01, "Hirshfeld_spin": 0.05}], "angles_degrees": {"C–Si–C": [103, 120], "C–Si–Cl": [100, 114]}, "zero_point_energy_eV": 5.387, "atoms_Å": "Si 0.000 0.000 0.000; C -2.944 -0.548 0.049; C -1.888 -0.392 -0.981; H -3.886 -0.755 -0.507; H -2.782 -1.410 0.712; H -3.123 0.367 0.631; H -1.880 0.527 -1.586; H -1.534 -1.292 -1.507; C 0.274 -2.857 0.198; C 0.277 -1.538 0.977; H 0.960 -2.822 -0.662; H -0.732 -3.108 -0.174; H 0.594 -3.686 0.845; H -0.441 -1.546 1.815; H 1.272 -1.360 1.433; C -0.788 2.767 -0.011; C -0.319 1.598 0.861; H -0.120 2.925 -0.871; H -1.809 2.608 -0.392; H -0.803 3.699 0.573; H 0.664 1.827 1.319; H -1.005 1.403 1.702; Cl 1.194 0.167 -1.607"}}], "run_times": ["search over shapes, conformers and spins, with the learned potential OrbMol-v2, 2 runs (16 to 23 atoms): 32 to 35 s each on 4 vCPUs (AMD EPYC, Intel Xeon).", "ωB97X-D3(BJ) relaxations of a neutral species, with its vibrations, and its single points in four functionals and with spin–orbit coupling, and its ions at that structure, its Hartree–Fock orbitals and its dipole in small fields, in PySCF, 3 runs (16 to 23 atoms): 720 to 867 s each on 8 vCPUs (AMD EPYC, Intel Xeon).", "CCSD(T) in a quadruple-zeta basis, in PySCF, 3 runs (23 atoms): 946 to 9,590 s each on 32 vCPUs (AMD EPYC).", "search over the ions' shapes, conformers and spins, with the learned potential OrbMol-v2, 4 runs (7 to 23 atoms): 40 to 116 s each on 4 vCPUs (AMD EPYC, Intel Xeon).", "ωB97X-D3(BJ) relaxations of a cation, with its vibrations, and its single points in four functionals and with spin–orbit coupling, in PySCF, 3 runs (16 to 23 atoms): 492 to 1,334 s each on 8 vCPUs (AMD EPYC).", "ωB97X-D3(BJ) relaxations of an anion, in PySCF (23 atoms): 673 s on 8 vCPUs (AMD EPYC).", "CCSD(T) in a quadruple-zeta basis, in PySCF, 12 runs (16 to 22 atoms): 204 to 8,076 s each on 16 vCPUs (AMD EPYC, Intel Xeon).", "ωB97X-D3(BJ) relaxations of an anion, with its vibrations, and its single points in four functionals and with spin–orbit coupling, in PySCF, 2 runs (16 to 22 atoms): 498 to 564 s each on 8 vCPUs (AMD EPYC, Intel Xeon).", "ωB97X-D3(BJ) relaxations of a neutral species, with its vibrations, and its single points in four functionals and with spin–orbit coupling, and its ions at that structure, its Hartree–Fock orbitals and its dipole in small fields, in PySCF, 2 runs (1 to 7 atoms): 20 to 108 s each on 4 vCPUs (AMD EPYC).", "CCSD(T) in a quadruple-zeta basis, in PySCF, 6 runs (1 to 7 atoms): 6 to 39 s each on 4 vCPUs (AMD EPYC).", "ωB97X-D3(BJ) relaxations of a cation, with its vibrations, and its single points in four functionals and with spin–orbit coupling, in PySCF, 2 runs (1 to 7 atoms): 14 to 83 s each on 4 vCPUs (AMD EPYC).", "ωB97X-D3(BJ) relaxations of an anion, with its vibrations, and its single points in four functionals and with spin–orbit coupling, in PySCF, 2 runs (1 to 7 atoms): 13 to 101 s each on 4 vCPUs (AMD EPYC, Intel Xeon)."]}